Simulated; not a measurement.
{"formula": "BaSr3Mn4O12", "space_group": "P-6m2", "property": "magnetic ground state among collinear orders", "method": {"name": "r²SCAN+U (U = 1.7 eV on Mn)", "program": "dft", "known_error": "On oxides and halides with a U in our tests, it told rightly whether a magnet has a net moment or is an antiferromagnet in 158 of 184, missed measured ordered moments by 0.3 μB on average, and gave an order to 10 of 11 that really have none. Its competing phases and elements may have used one too. Put on one zero, their energies agreed within 0.13 meV per atom in nine of ten, but about one magnetic run in fifty ended in another state."}, "notes": ["The moments are spins alone, and a site's is that within a sphere whose radius is about 0.4 of its atom's shortest bond.", "A label such as Mn1 counts that element's sites, in the structure's order.", "In our tests on oxides, the gap in r²SCAN with a U missed measured ones by 0.5 eV on average, and was about as often too wide as too narrow."], "caution": "Some of these results are doubtful; see the notes after them.", "structure": {"cell": {"a": 5.499, "c": 9.136}, "sites": [["Ba", "1a", 0, 0, 0], ["Sr", "1d", "1/3", "2/3", 0.5], ["Sr", "2i", "2/3", "1/3", 0.2611], ["Mn", "2g", 0, 0, 0.3635], ["Mn", "2h", "1/3", "2/3", 0.1377], ["O", "3j", 0.4827, 0.5173, 0], ["O", "3k", 0.8486, 0.1514, 0.5], ["O", "6n", 0.1684, 0.8316, 0.2546]], "relaxed_in": "r²SCAN+U (U = 1.7 eV on Mn)", "starting_structure": "a calculated one from the Materials Project"}, "values": {"magnetic_order": "antiferromagnetic", "kind_of_order_is_decided_in_this_method": true, "net_moment_μB_per_formula_unit": 0.0, "site_moments_μB": {"Mn1": [2.52, -2.52], "Mn2": [2.54, -2.54]}, "list_of_orders": [{"order": "the ground state's order (spins opposed in all of the Mn1–Mn1 pairs at 2.50 Å, all of the Mn2–Mn2 pairs at 2.52 Å and all of the Mn1–Mn2 pairs at 3.80 Å)", "energy_meV_per_magnetic_atom": -66}, {"order": "spins opposed in none of the Mn1–Mn1 pairs at 2.50 Å, all of the Mn2–Mn2 pairs at 2.52 Å and all of the Mn1–Mn2 pairs at 3.80 Å", "energy_meV_per_magnetic_atom": -63}, {"order": "spins opposed in all of the Mn1–Mn1 pairs at 2.50 Å, none of the Mn2–Mn2 pairs at 2.52 Å and all of the Mn1–Mn2 pairs at 3.80 Å", "energy_meV_per_magnetic_atom": -58}, {"order": "parallel spins", "energy_meV_per_magnetic_atom": 0}]}, "ground_state": {"method": "r²SCAN+U", "program": "dft", "energy_above_hull_meV_per_atom": 15}, "notes_on_the_results": {"notes": ["By their coarse meshes of k-points, the list's energies can be several meV off.", "Spins are opposed in all of the Mn1–Mn1 pairs at 2.49 Å and in all of the Mn2–Mn2 pairs at 2.52 Å. The spins form alternating (001) layers, 2.1 to 2.5 Å apart. The pairs that O bridges at over 140° are Mn–O–Mn at 3.79 Å (178°), all opposed.", "This is the lowest state found from 19 collinear starts. The list's distances and energies, per Mn, are from rougher runs with fewer k-points, on the structure relaxed from parallel spins. With the two compared states relaxed and with the full k-points, this state lies 67 meV per Mn below parallel spins. The list leaves out further states, from −56 up."]}}